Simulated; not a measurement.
{"formula": "Cu2HgGeTe2S2", "space_group": "Fmm2", "property": "dielectric response", "method": {"name": "r²SCAN perturbation theory, at 0 K", "program": "dft", "known_error": "In our tests against measurements, in r²SCAN, electronic permittivities were typically 5% off (81 crystals)."}, "notes": ["HSE06, or a U, can also open a gap in a crystal that is really a metal, and an insulator's response then doesn't apply to it.", "The remaining notes are on the crystal's structure and ground state.", "The ground state's two gaps alone don't show whether spin–orbit coupling has inverted the bands.", "r²SCAN puts Cu's and Ag's filled d levels too high, so such a compound's gap is typically 0.6 to 1.1 eV too narrow, and can close."], "structure": {"cell": {"a": 8.285, "b": 8.332, "c": 11.199}, "sites": [["Cu", "8b", 0.25, 0.25, 0], ["Hg", "4a", 0, 0, 0.2197], ["Ge", "4a", 0, 0, 0.7109], ["Te", "8c", 0, 0.2322, 0.8642], ["S", "8d", 0.2231, 0, 0.5901]], "relaxed_in": "r²SCAN", "starting_structure": "a calculated one from the Open Quantum Materials Database"}, "values": {"static_permittivity": null, "electronic_permittivity": null, "ionic_permittivity": null, "refractive_index": null, "principal_refractive_indices": null, "birefringence": null, "reflectance_below_the_gap": null, "electronic_polarisability_Å3_per_formula_unit": null, "static_permittivity_tensor": null, "electronic_permittivity_tensor": null, "born_charges_e": null, "infrared_active_frequencies_cm-1": null, "permittivity_that_each_adds": null, "other_optical_frequencies_cm-1": null, "highest_polar_longitudinal_frequency_cm-1": null}, "ground_state": {"method": "r²SCAN", "program": "dft", "energy_above_hull_meV_per_atom": 81, "magnetic_order": "none"}, "notes_on_the_results": {"notes": ["No permittivity is given. In r²SCAN the crystal has no gap, so it screens a steady field completely.", "The crystal has no gap in r²SCAN, and a separate run found one of 0.46 eV in HSE06. Band gap in HSE06, with spin–orbit coupling: 0.38 eV, against 0.46 eV without it. With it the least direct gap is 0.50 eV."]}}